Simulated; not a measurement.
{"formula": "ZnF2", "space_group": "P4_2/mnm", "property": "relaxed structure and ground state", "method": {"name": "BLYP", "program": "dft", "in_general": "The crystal is relaxed with density functional theory in a plane-wave PAW code, using BLYP, a GGA functional, with spin. DFT starts from a learned potential's guess (PET-MAD or PET-OMat) where that lies near the starting structure, and from the starting structure too where the guess goes far. A few collinear magnetic orders are tried wherever a moment survives, and the relaxation keeps the starting symmetry unless such an order lowers it. All this is at 0 K, for perfectly ordered crystals, without zero-point energy, spin–orbit coupling, a Hubbard U or long-range dispersion forces."}, "structure": {"cell": {"a": 4.842, "c": 3.198}, "sites": [["Zn", "2a", 0, 0, 0], ["F", "4f", 0.3045, 0.3045, 0]], "relaxed_in": "BLYP", "starting_structure": "a measured one from the Crystallography Open Database", "before_relaxation": {"space_group": "P4_2/mnm", "cell": {"a": 4.704, "c": 3.134}, "sites": [["Zn", "2a", 0, 0, 0], ["F", "4f", 0.3035, 0.3035, 0]]}}, "values": {"volume_Å3_per_atom": 12.49, "density_g_per_cm3": 4.58, "formation_energy_eV_per_atom": -2.39, "band_gap_eV": 3.52, "least_direct_gap_eV": 3.54, "magnetic_order": "none"}, "measured": ["Measured at 293 K: a = 4.704 Å and c = 3.134 Å (O'Toole and Streltsov, Acta Crystallographica B, 2001; COD 2103615). The relaxed volume is 8.1% larger. In the measured cell, the relaxed fractional coordinates put every atom within 0.01 Å of its measured place."], "notes_on_the_results": {"notes": ["Relaxed ZnF₂: space group P4_2/mnm, 6 atoms in the primitive cell, 12.49 Å³ per atom, 4.58 g/cm³", "Neighbours: Zn has 6 F (2 at 2.08 and 4 at 2.09 Å) [ZnF₆ octahedron, angles 80 to 100°]. F has 3 Zn (1 at 2.08 and 2 at 2.09 Å). The shortest Zn–Zn distance is 3.20 Å.", "Formation energy: −2.390 eV per atom, from hcp Zn (space group P6_3/mmc) and F₂ molecules.", "Magnetism: no moments survive from a start with parallel spins.", "Band gap (BLYP): 3.52 eV, indirect, from R to Γ. The least direct gap is 3.54 eV, at Γ."]}, "run_times": {"this_calculation": ["BLYP single point, 2 runs (6 atoms): 2 s (504 k-points) and 3 s (128 k-points, spin-polarised) on 4 vCPUs (Intel Xeon).", "BLYP relaxation (6 atoms, 128 k-points, 9 steps): 9 s on 4 vCPUs (Intel Xeon).", "BLYP single point with band energies, 2 runs (6 atoms, 175 k-points): 2 s (bands at 94 k-points) and 4 s (bands at 17 k-points) on 4 vCPUs (Intel Xeon).", "Together these used 80 vCPU-seconds."]}}